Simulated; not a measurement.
{"formula": "CdCN2", "space_group": "R-3m", "property": "point defect", "of": {"defect": "Cd on N's site"}, "method": {"name": "r²SCAN supercell at one k-point, searched from several starting structures in PBEsol, relaxed in VASP, given its energies by single points in our DFT code, corrected for its size, and set against HSE06's band edges", "program": "VASP 6.6.1 for the supercells' structures, with our DFT code for their energies, our DFT code for the band edges and the permittivity, and pydefect 0.10.1 for the correction", "known_error": "This sort of defect wasn't checked systematically, but donors' levels deeper than 0.1 eV were 0.4 eV from measured ones on average, and anion vacancies' 0.6 eV; formation energies were 0.5 eV off for Schottky and Frenkel pairs, nearly all in halides, and a like calculation of neutral oxygen vacancies was 0.8 eV off. All those tests but the oxygen vacancies' had VASP's energies for the supercells, and not our DFT code's. The cells weren't relaxed again in our DFT code, which would usually change the energies only slightly. A capture's relaxation and emission peak are more sensitive to that."}, "notes": ["The remaining notes are on the crystal's structure and ground state.", "The gap in r²SCAN is typically 20 to 30% too narrow, by our tests."], "caution": "Some of these results are doubtful; see the notes after them.", "values": {"host_band_gap_eV": 3.63, "stable_charges": [3, 1, 0, -1, -2, -3], "further_charges_may_be_stable": true, "transition_levels": [{"charges": "+3/+1", "above_valence_band_eV": 0.92, "below_conduction_band_eV": 2.71}, {"charges": "+1/0", "above_valence_band_eV": 2.04, "below_conduction_band_eV": 1.59}, {"charges": "0/-1", "above_valence_band_eV": 2.19, "below_conduction_band_eV": 1.44}, {"charges": "-1/-2", "above_valence_band_eV": 3.51, "below_conduction_band_eV": 0.12}, {"charges": "-2/-3", "above_valence_band_eV": 3.57, "below_conduction_band_eV": 0.06}], "formation_energy_with_fermi_level_at_valence_band_top_eV": {"+3": 0.59, "+2": 1.76, "+1": 2.43, "0": 4.47, "-1": 6.67, "-2": 10.18, "-3": 13.75}, "formation_energy_with_fermi_level_in_mid_gap_eV": 4.25, "growth_for_these_energies": {"chemical_potentials_from_elements_at_0_K_eV": {"Cd": 0.0, "N": -0.04}, "in_equilibrium_with": ["elemental C", "elemental Cd"]}, "unpaired_electrons": {"+3": 0, "+1": 0, "0": 1, "-1": 0, "-2": 1, "-3": 0}, "capture_of_a_carrier": {"charge_before": 0, "captures": "hole", "zero_phonon_line_eV": 2.04, "relaxation_energy_eV": 0.66, "mean_phonon_energy_meV": 47, "huang_rhys_factor": 14.0, "classical_barrier_to_nonradiative_capture_eV": 0.72, "emission_peak_if_radiative_eV": 1.38, "emission_width_at_300_K_eV": 0.49}}, "structure": {"cell": {"a": 3.547, "c": 14.549}, "sites": [["Cd", "3a", 0, 0, 0], ["C", "3b", 0, 0, 0.5], ["N", "6c", 0, 0, 0.4156]], "relaxed_in": "r²SCAN", "starting_structure": "a measured one from the Crystallography Open Database"}, "ground_state": {"method": "r²SCAN", "program": "our DFT code", "energy_above_hull_meV_per_atom": 0, "magnetic_order": "none"}, "notes_on_the_results": {"notes": ["Charges from +3 to −3 were calculated, in a supercell of 64 atoms whose images lie 9.5 Å apart. There, at one mean-value k-point, away from Γ, VASP relaxed a range of defect structures with PBEsol, and then, with r²SCAN, the best at each charge that the defect held. A relaxation stops, often at its first step in the second functional, once it is predicted to gain under 4 meV more in the first or 8 meV in the second, and that gain is counted. One that runs out of steps may have up to 50 meV left. The size correction (after Kumagai and Oba) uses a static permittivity of 8.1 to 16.9 by axis.", "Aligned by the mean electrostatic potential, HSE06's valence-band top lies 0.48 eV below r²SCAN's, and its conduction-band bottom 0.36 eV above r²SCAN's, whose gap is 2.79 eV with the supercell's settings. Unless it is said below, a deep level stays put while those edges move, so its depth changes by that edge's shift.", "The formation energies and levels are from single points in our DFT code with r²SCAN, at the same k-point, on the structures that VASP relaxed: the perfect cell's and the defect's at charges of +3, +2, +1, 0, −1, −2 and −3. The elements' energies are our DFT code's too, as the chemical potentials are. The structures, the spins, the orbitals that decide which states count and the relaxation that follows a capture are VASP's. So are r²SCAN's own gap and band edges above. The further structures were compared by VASP's energies too.", "The level (+3/+1) takes more than one electron at once (negative U), and there the charge +2 lies 0.25 eV higher.", "At a charge of −3, it has 1 C at 2.42 Å, 1 N at 2.55 Å and 4 Cd at 2.67 to 3.07 Å, where N had 1 C at 1.23 Å, 3 Cd at 2.37 Å and 1 N at 2.46 Å, and lies 1.4 Å off the site, and one N atom has moved 1.7 Å off its site. At a charge of −2, with one unpaired electron and 57% of the atoms' spin on three Cd, it has 2 C at 2.47 to 3.00 Å, 1 N at 2.58 Å and 3 Cd at 2.64 to 2.75 Å, where N had 1 C at 1.23 Å, 2 Cd at 2.37 Å and 1 N at 2.46 Å, and lies 1.6 Å off the site, and one C atom has moved 1.3 Å away from the defect's site. At a charge of −1, it has 3 N at 2.56 to 2.80 Å, 3 C at 2.61 to 2.87 Å and 3 Cd at 2.63 to 2.78 Å, where N had 1 C at 1.23 Å, 2 Cd at 2.37 Å and 1 N at 2.46 Å, and lies 1.7 Å off the site, and one N atom has moved 2.0 Å off its site. At a charge of 0, with one unpaired electron and 44% of the atoms' spin on four Cd, it has 3 C at 2.51 to 2.85 Å, 3 N at 2.62 to 2.85 Å and 3 Cd at 2.70 to 2.88 Å, where N had 1 C at 1.23 Å, 2 Cd at 2.37 Å and 1 N at 2.46 Å, and lies 1.7 Å off the site, and one C atom has moved 1.3 Å away from the defect's site. At a charge of +1, it has 3 C at 2.52 to 2.74 Å, 5 N at 2.71 to 3.07 Å and 4 Cd at 2.79 to 3.56 Å, where N had 1 C at 1.23 Å, 2 Cd at 2.37 Å and 1 N at 2.46 Å, and lies 1.7 Å off the site, and one N atom has moved 1.2 Å off its site.", "By these energies the crystal can't form from N₂ at 1000 K and 1 bar (−1.03 eV for N), so the growth that needs the least of that gas is taken, whether or not it is the best.", "At a charge of 0 the defect can capture a hole from the valence-band top, which frees 2.04 eV. The atoms then move, and give 0.66 eV to phonons, so the emission peaks at 1.38 eV. Of that relaxation, 0.28 eV is the correction for the cell's size, mostly for the ions' polarisation beyond it. The motion and its forces are only those within the cell. By the forces that set off that motion, the phonons' mean energy is 47 meV, and so the Huang–Rhys factor is 14. That makes the band 0.42 eV wide at half its height in the cold, and 0.49 eV at 300 K. The two states' parabolas cross 0.72 eV up, which is the classical barrier to capture without light. Any error in HSE06's gap passes into these energies. Stiff modes rule the phonons' mean energy, so the Huang–Rhys factor is a lower bound. In our tests in GaN, this method's emission peaks were 0.15 to 0.9 eV too low.", "That near the conduction-band bottom, and at so high a charge, (−1/−2) and (−2/−3) may not lie in the gap at all, given the error of the correction for the cell's size. Its structures include those of a second search, for the crystal's doping limits, which chooses its own starting structures and charges. That search found the best at charges of +2, +1 and −2. Each of those new best structures, as PBEsol had it, was also relaxed at the charges beside its own, which gave a new or lower structure at a charge of 0. Such a structure was kept in place of the first search's only if r²SCAN put it over 0.05 eV lower, both with and without the size correction and the band edges' moves.", "The size correction reaches 1.5 eV, so the energy at a charge of +3 is less sure. The level (−1/−2) lies inside r²SCAN's own conduction band, and would leave the gap if it moved with that edge to HSE06's. The level (−2/−3) lies inside r²SCAN's own conduction band, and would leave the gap if it moved with that edge to HSE06's. The charges 0 and −2 are stable by 0.08 eV at most, which is within this method's error, so they may not all be stable. Its structure at a charge of +3 isn't described here, and may differ by bonds that are broken or made. No charge more positive than +3 was calculated, though it may reach one, so a level may be missing, and the formation energy too high. Only the nearest neighbours are listed, so longer bonds may be left out. HSE06 often makes so wide a gap too narrow, by a few tenths of an eV or, in the widest, by over 2 eV, so levels may lie further from one edge or both than is given, and one just inside the true gap may be missed. The edges' error also passes into the formation energies of charged states, and of those with a shallow or localised carrier."]}, "run_times": {"this_property": ["Our DFT code, r²SCAN single point, 9 runs: from 4 s (4 atoms, 196 k-points) to 77 s (64 atoms, 1 k-point) on 4 vCPUs, summing to 4.1 min.", "Our DFT code, HSE06 single point with band energies (4 atoms, 196 k-points, bands at 2 k-points): 13 s on 16 vCPUs (AMD EPYC).", "Our DFT code, r²SCAN single point with band energies (4 atoms, 320 k-points, bands at 4 k-points): 4 s on 4 vCPUs (AMD EPYC).", "Our DFT code, r²SCAN DFPT Γ-point phonons, permittivity and Born charges with their ground state (4 atoms, 320 k-points, further k-points of its own for the field's response): 14 s on 4 vCPUs (AMD EPYC).", "pydefect, finite-size charge corrections, 53 runs: 2 to 4 s each on 4 vCPUs, summing to 2.4 min.", "A calculation may also rest on runs that weren't added for it.", "Its runs, timed or not, include those on the perfect crystal, and any on an element, but not those behind its hull of competing phases."]}}